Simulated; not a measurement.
{"formula": "SrPdZrS3", "space_group": "P2_1/m", "property": "band gap", "method": {"name": "HSE06, without phonons or spin–orbit coupling", "program": "dft", "known_error": "In our tests HSE06 closed several narrow gaps, of up to 0.3 eV, and an optical one of 0.75 eV. A zero can also be false where the real crystal has a lower symmetry."}, "notes": ["The calculation keeps the crystal's symmetry, so it could miss a gap that needs orbitals or charges to order, or atoms to pair."], "caution": "The crystal's structure or ground state is in some doubt; see the notes after the results.", "structure": {"cell": {"a": 7.654, "b": 3.824, "c": 9.07, "beta": 107.58}, "sites": [["Sr", "2e", 0.2354, 0.25, 0.2711], ["Pd", "2e", 0.1247, 0.25, 0.5872], ["Zr", "2e", 0.6937, 0.25, 0.1783], ["S", "2e", 0.0864, 0.25, 0.8493], ["S", "2e", 0.5632, 0.25, 0.8704], ["S", "2e", 0.6992, 0.25, 0.4555]], "relaxed_in": "r²SCAN", "starting_structure": "a calculated one from the Alexandria database"}, "values": {"band_gap_eV": 0.0}, "ground_state": {"method": "r²SCAN", "program": "dft", "energy_above_hull_meV_per_atom": 24, "band_gap_eV": 0.0, "magnetic_order": "none"}, "notes_on_the_results": {"notes": ["The bands touch, cross or nearly do, so any gap is under 0.05 eV.", "The band edges aren't followed once the gap has closed, so how far the bands overlap or have crossed is unknown.", "The remaining notes are on the crystal's structure and ground state.", "The ground state's bands, in r²SCAN, touch or overlap only slightly, and that functional can close a real gap."]}, "run_times": {"this_property": ["HSE06 single point with band energies (12 atoms, 70 k-points, bands at 9 k-points): 26 s on 16 vCPUs (AMD EPYC).", "HSE06 single point (12 atoms, 70 k-points): 46 s on 16 vCPUs (AMD EPYC).", "Together these used 19 vCPU-minutes."]}}